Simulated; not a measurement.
{"formula": "Ca2FeAl2Si3O13", "space_group": "P2_1/m", "property": "electric field gradients and quadrupole couplings", "method": {"name": "r²SCAN+U (U = 2.5 eV on Fe)", "program": "dft", "known_error": "In our tests on 74 crystals, none a known magnet or with a U, 83 quadrupole couplings lay typically 10% from the measured ones, but small ones can be far off, and in four salts with nearly degenerate d orbitals Fe's Mössbauer splittings were mostly 1.6 to 3 times too large."}, "notes": ["The gradients are for atoms at rest. Vzz is the tensor's principal value of largest size. A coupling is the size of eQVzz/h, for the isotope's tabulated quadrupole moment Q (Stone, IAEA, INDC(NDS)-0833, 2021). A site's number counts its element's sites in the structure's order.", "The gradients are those of the magnetic state, whose order, uneven filling of the orbitals or slight distortion can give a site a gradient or an asymmetry that the structure's symmetry forbids. Where it makes a site's atoms differ, the largest is given. An NQR line leaves out the hyperfine field of that order, which would split it.", "The remaining notes are on the crystal's structure and ground state.", "In our tests on oxides, the gap in r²SCAN with a U missed measured ones by 0.5 eV on average, and was about as often too wide as too narrow.", "r²SCAN+U can choose the wrong magnetic order, or give one to a crystal that really has none."], "caution": "Some of these results are doubtful; see the notes after them.", "values": {"sites": {"Ca1": {"Vzz_1e21_V_per_m2": -4.77, "asymmetry": 0.49, "isotope": "43Ca", "quadrupole_coupling_size_MHz": 4.71, "highest_NQR_line_MHz": 0.984}, "Ca2": {"Vzz_1e21_V_per_m2": -4.28, "asymmetry": 0.52, "isotope": "43Ca", "quadrupole_coupling_size_MHz": 4.22, "highest_NQR_line_MHz": 0.879}, "Fe": {"Vzz_1e21_V_per_m2": -11.1, "asymmetry": 0.36}, "Al1": {"Vzz_1e21_V_per_m2": 2.26, "asymmetry": 0.47, "Vzz_axis": "towards a neighbouring O", "isotope": "27Al", "quadrupole_coupling_size_MHz": 8.02, "highest_NQR_line_MHz": 2.32}, "Al2": {"Vzz_1e21_V_per_m2": -3.95, "asymmetry": 0.5, "Vzz_axis": "towards a neighbouring O", "isotope": "27Al", "quadrupole_coupling_size_MHz": 14.0, "highest_NQR_line_MHz": 4.02}, "Si1": {"Vzz_1e21_V_per_m2": -2.68, "asymmetry": 0.93}, "Si2": {"Vzz_1e21_V_per_m2": -0.82, "asymmetry": 0.25}, "Si3": {"Vzz_1e21_V_per_m2": -3.01, "asymmetry": 0.89}, "O1": {"Vzz_1e21_V_per_m2": 6.32, "asymmetry": 0.88, "isotope": "17O", "quadrupole_coupling_size_MHz": 3.91, "highest_NQR_line_MHz": 1.06}, "O2": {"Vzz_1e21_V_per_m2": 5.6, "asymmetry": 0.33, "isotope": "17O", "quadrupole_coupling_size_MHz": 3.47, "highest_NQR_line_MHz": 1.02}, "O3": {"Vzz_1e21_V_per_m2": 5.7, "asymmetry": 0.61, "isotope": "17O", "quadrupole_coupling_size_MHz": 3.53, "highest_NQR_line_MHz": 0.994}, "O4": {"Vzz_1e21_V_per_m2": -2.95, "asymmetry": 0.37, "isotope": "17O", "quadrupole_coupling_size_MHz": 1.83, "highest_NQR_line_MHz": 0.534}, "O5": {"Vzz_1e21_V_per_m2": 3.76, "asymmetry": 0.43, "isotope": "17O", "quadrupole_coupling_size_MHz": 2.32, "highest_NQR_line_MHz": 0.674}, "O6": {"Vzz_1e21_V_per_m2": 20.7, "asymmetry": 0.08, "isotope": "17O", "quadrupole_coupling_size_MHz": 12.8, "highest_NQR_line_MHz": 3.84}, "O7": {"Vzz_1e21_V_per_m2": 7.54, "asymmetry": 0.11, "isotope": "17O", "quadrupole_coupling_size_MHz": 4.67, "highest_NQR_line_MHz": 1.4}, "O8": {"Vzz_1e21_V_per_m2": 4.86, "asymmetry": 0.25, "isotope": "17O", "quadrupole_coupling_size_MHz": 3.01, "highest_NQR_line_MHz": 0.891}, "O9": {"Vzz_1e21_V_per_m2": 4.8, "asymmetry": 0.52, "isotope": "17O", "quadrupole_coupling_size_MHz": 2.97, "highest_NQR_line_MHz": 0.851}, "O10": {"Vzz_1e21_V_per_m2": 5.47, "asymmetry": 0.59, "isotope": "17O", "quadrupole_coupling_size_MHz": 3.38, "highest_NQR_line_MHz": 0.958}}}, "structure": {"cell": {"a": 8.845, "b": 5.673, "c": 10.124, "beta": 114.81}, "sites": [["Ca", "2e", 0.1091, 0.25, 0.3615], ["Ca", "2e", 0.6563, 0.25, 0.0729], ["Fe", "2e", 0.4299, 0.25, 0.7275], ["Al", "2a", 0, 0, 0], ["Al", "2d", 0.5, 0, 0.5], ["Si", "2e", 0.0743, 0.25, 0.7658], ["Si", "2e", 0.3648, 0.25, 0.177], ["Si", "2e", 0.7915, 0.25, 0.4472], ["O", "2e", 0.1648, 0.25, 0.0752], ["O", "2e", 0.2712, 0.25, 0.8127], ["O", "2e", 0.3922, 0.25, 0.3495], ["O", "2e", 0.5687, 0.25, 0.6237], ["O", "2e", 0.829, 0.25, 0.3081], ["O", "2e", 0.8512, 0.25, 0.9649], ["O", "2e", 0.9777, 0.25, 0.5863], ["O", "4f", 0.0068, 0.0217, 0.8218], ["O", "4f", 0.3059, 0.5093, 0.5416], ["O", "4f", 0.455, 0.0215, 0.1411]], "relaxed_in": "r²SCAN+U (U = 2.5 eV on Fe)", "starting_structure": "a calculated one from the Materials Project"}, "ground_state": {"method": "r²SCAN+U", "program": "dft", "energy_above_hull_meV_per_atom": 58, "magnetic_order": "antiferromagnetic"}, "notes_on_the_results": {"notes": ["By Löwdin's projections, Al1's p orbital along the axis of Vzz holds 0.40 electrons, and the two across it 0.42 each on average; Al2's p orbital along the axis of Vzz holds 0.44 electrons, and the two across it 0.42 each on average. These counts move charge from anions to cations, so they compare only between sites with like neighbours, and to about 0.03 electron. In our tests an imbalance of under 0.2 electron followed the gradient poorly.", "Where the asymmetry is near 1, Vzz's sign and axis say little."]}, "run_times": {"this_property": ["r²SCAN+U single point with electric field gradients (84 atoms, 48 k-points, spin-polarised): 5.4 min on 16 vCPUs (AMD EPYC).", "r²SCAN+U single point (84 atoms, 48 k-points, spin-polarised): 10 min on 16 vCPUs (AMD EPYC).", "Together these used 4.1 vCPU-hours."]}}